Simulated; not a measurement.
{"step": "SiHF3* → SiHF2* + F*", "face": "Mo(111)", "about": "Part of a network of reactions for the thermal atomic layer deposition of Mo on itself. The slab was cut from the crystal at rev-vdW-DF2's lattice (a = 3.149 Å), and is 9.7 Å thick, with its lowest 50% of atoms held. In rev-vdW-DF2 its surface energy is 8% above that of the lowest face that was tried, (110). In rev-vdW-DF2's tests of this slab with Cl, CO and an adatom, a finer k-mesh than the energies' moved an energy of adsorption by up to 0.03 eV (1.5%), a wider cell (where the site was the same) by 0.010 eV (0.6%), and more held layers by 0.06 eV (3.7%), where the percentages are of those energies' mean size.", "method": "Plane-wave PAW DFT in our DFT code. rev-vdW-DF2 made the structures and vibrations, from starts that learned potentials proposed, and r²SCAN+rVV10, optB88-vdW and RPBE are single points on those structures. optB88-vdW is close kin to rev-vdW-DF2, so their agreement shows little, and RPBE has no dispersion, so it binds large fragments too weakly. A star marks what is adsorbed. Each fragment is alone in its cell on a clean face, where a film that grows is crowded and rough. Energies are electronic, with no zero-point energy unless they say so. The slab is Mo84, with its lowest 42 atoms held, in a cell of 1.20 nm² by 27.5 Å, with a dipole correction. Its k-mesh is 2×2 shifted for structures and 3×3 shifted for energies, which are extrapolated from a Gaussian smearing of 0.2 eV. Each energy had a search for lower electronic states. rev-vdW-DF2's also tested for a magnet, and the other methods have spin only where it found one. Wavenumbers are with the slab held still, so by the reduced mass the stretch of a bond to one of its atoms is too low, by up to about half where that atom is much the lighter. Reactants and products are each at their lowest found, and apart, from runs that aren't among those timed here. For a metal complex that any cycle doses, a whole silane, H2, O2, O3 and N2O, that is only among the forms in which it lands from the gas. Free molecules and solids were relaxed in rev-vdW-DF2 too, in cells and meshes of their own, and each method has one cutoff for them and the slab. Atoms count as bonded within 1.22 times the sum of their covalent radii plus 0.1 Å, and hollows of different stacking aren't told apart.", "search": "The learned potential PET-MAD began 18 scans and 40 guesses with the bonds half made, and refined the lowest, which it also tried at 24 other places. Another learned potential climbed from 32 copies of the lowest tops. DFT tried 3 of the lowest paths, and a lower one may exist. Moves between sites and conformers are taken to be faster than the step. One calculator jumped between all these structures, which is the likely cause of any warning on its trajectory's energy.", "known_errors": ["Against 15 barriers of small molecules on Ru, Rh, Ir and NiAl, derived from measurements (three are those of functionals that match molecular beams, one of them RPBE), the mean absolute error was 0.41 eV (46% of the mean size) in rev-vdW-DF2, 0.50 (55%) in r²SCAN+rVV10, 0.35 (39%) in optB88-vdW and 0.16 (18%) in RPBE. On average rev-vdW-DF2 put the 7 from the gas 0.56 eV (77%) too low, the 5 splittings on the surface 0.29 eV (31%) too low and the 3 recombinations 0.28 eV (22%) too high. In rev-vdW-DF2, 29 differences between them of over 0.2 eV (0.87 on average) were 58% off, and 86% had the right sign. So rev-vdW-DF2 missed our pass mark (0.2 eV and 25%, with differences under 50% off and 85% right in sign). RPBE met it. Trends between faces are barely tested. No measured case had a halogen, a precursor or a large ligand, or was on Mo or a silicide.", "A random 162 steps were searched again on PET-MAD alone, about three times as hard and from another seed. In rev-vdW-DF2 its top was over 0.1 eV lower (about 14% of a typical barrier) in 24, and that much higher in 11. Only 10 of the lower ones were converged saddles that lead to the products, and those were at most 0.5 eV lower.", "As a test of the program alone, VASP made r²SCAN+rVV10 single points on the same structures for 1099 steps of smaller fragments without spin. Its barriers differed from our DFT code's by a mean 0.004 eV (0.6% of their mean size), and by at most 0.03."], "outcome": "The top is a saddle that was converged on DFT's forces, with a negative curvature along its mode. DFT relaxations from its two sides gave the structures before and after it. Those could stop at 0.05 eV/Å, so either may be a shelf and no true minimum. The saddle's mode hardly changes the reacting Si–F distance, so it's mainly another motion, such as a turn, a slide or an approach to the slab.", "top_above_the_reactants_eV": {"rev-vdW-DF2": 0.17, "r²SCAN+rVV10": 0.14, "optB88-vdW": 0.17, "RPBE": 0.3, "range": "0.16 eV, 82% of their mean size (0.03 eV without RPBE)"}, "top_above_the_free_molecule_eV": {"rev-vdW-DF2": -0.15, "r²SCAN+rVV10": -0.35, "optB88-vdW": -0.22, "RPBE": 0.43, "range": "0.78 eV, 271% of their mean size (0.20 eV without RPBE)", "signs": "differ, but only by RPBE's"}, "reaction_energy_eV": {"rev-vdW-DF2": -1.8, "r²SCAN+rVV10": -1.98, "optB88-vdW": -1.63, "RPBE": -1.59, "range": "0.39 eV, 22% of their mean size (0.35 eV without RPBE)", "signs": "agree"}, "rates": {"about": "By transition-state theory, at kT/h over the highest in free energy of the top and the two sides, with no tunnelling, diffusion or count of equivalent paths. Where two fragments meet, a constant is per site, and is to be multiplied by both coverages. The adsorbate's atoms vibrate harmonically on a rigid slab, with imaginary modes and those under 50 cm⁻¹ raised to that, which understates the entropy of what is loosely bound.", "°C": [200, 300, 400], "forward": {"rev-vdW-DF2_zero_point_change_to_the_top_eV": -0.03, "rev-vdW-DF2_prefactor_over_the_top_at_300_°C_per_s": "1.4e+12", "log10_rate_constant_per_s": {"rev-vdW-DF2": [10.7, 11.0, 11.2], "r²SCAN+rVV10": [10.9, 11.2, 11.3], "optB88-vdW": [10.6, 10.9, 11.1], "RPBE": [9.2, 9.8, 10.2], "range": [1.7, 1.4, 1.1], "range_without_RPBE": [0.3, 0.3, 0.2]}}, "backward": {"rev-vdW-DF2_zero_point_change_to_the_top_eV": 0.04, "rev-vdW-DF2_prefactor_over_the_top_at_300_°C_per_s": "4.1e+13", "log10_rate_constant_per_s": {"rev-vdW-DF2": [-7.8, -4.0, -1.4], "r²SCAN+rVV10": [-9.4, -5.4, -2.6], "optB88-vdW": [-6.0, -2.6, -0.2], "RPBE": [-7.0, -3.4, -0.8], "range": [3.4, 2.8, 2.4], "range_without_RPBE": [3.4, 2.8, 2.4]}}, "from_the_gas": {"about": "Of an ideal gas that is trapped at every collision, and then either leaves or takes this step, on 15 sites a nm².", "collisions_per_site_and_s_at_10_Pa": [8700.0, 7900.0, 7300.0], "log10_chance_per_collision": {"rev-vdW-DF2": [-1.7, -1.8, -1.9], "r²SCAN+rVV10": [-0.1, -0.3, -0.5], "optB88-vdW": [-1.1, -1.3, -1.4], "RPBE": [-7.9, -6.9, -6.2], "range": [7.8, 6.6, 5.7], "range_without_RPBE": [1.6, 1.5, 1.4]}}}, "in_rev-vdW-DF2": {"apart": {"SiHF3*": "no bond to the slab", "F*": "F to 1 Mo", "SiHF2*": "F to 1 Mo (×2); Si to 6 Mo; H to 1 Mo"}, "along_the_path": {"before": {"eV_against_the_top_on_the_structures_mesh": -0.13, "parting_Si2–F5_Å": 1.59, "bonded": "no bond to the slab"}, "top": {"eV_against_the_top_on_the_structures_mesh": 0.0, "parting_Si2–F5_Å": 1.63, "bonded": "F to 1 Mo (×3)"}, "after": {"eV_against_the_top_on_the_structures_mesh": -1.35, "parting_Si2–F5_Å": 3.21, "bonded": "F to 1 Mo (×3); Si to 3 Mo"}}, "at_the_top": {"bonds_to_the_slab_Å": {"F1–Mo(s)": [2.54], "F4–Mo(s)": [2.54], "F5–Mo(s)": [2.54]}, "own_bonds_Å": {"F1–Si2": 1.63, "Si2–H3": 1.47, "Si2–F4": 1.63, "Si2–F5": 1.63}, "bader_charge_e": -0.3, "bader_charges_e": {"F1": -0.9, "Si2": 3.04, "H3": -0.64, "F4": -0.9, "F5": -0.9}, "work_function_eV": {"clean": 4.27, "with_it": 4.01}, "d_band_centre_of_the_bonded_atoms_when_clean_eV": -0.09, "largest_move_of_a_slab_atom_Å": 0.03, "wavenumbers_cm-1": "146i 44 45 51 117 118 185 186 225 651 819 820 878 881 2252", "structure_Å": "F1 0.00 0.00 2.37; Si2 -1.04 -1.21 2.69; H3 -1.04 -1.21 4.16; F4 -2.61 -0.90 2.37; F5 -0.52 -2.71 2.37; Mo(s) 0.65 0.74 0.03; Mo(s) -3.57 -0.72 0.03; Mo(s) -0.19 -3.64 0.03"}}, "notes": ["SiHF3* is taken as it lands from the gas, with no full bond from its Si to the slab. A form with one may be much lower, and may be the one in which it lands on another face.", "In RPBE the reactant lies above the free molecule at this structure, so that method's rates here mean little."], "doubts": ["Some of these results are doubtful; see the notes after them."], "notes_on_the_results": {"doubts": ["On PET-MAD the molecule broke as it landed in 68 of 112 tries, so it probably also has a faster way to split than this one."]}, "run_times": ["a search for a fragment's poses with the learned potential PET-MAD (89 atoms): 1,240 s on 16 vCPUs (Intel Xeon).", "a search for a step's saddles with the learned potential PET-MAD (89 atoms): 1,770 s on 16 vCPUs (AMD EPYC).", "rev-vdW-DF2 search for a saddle and its ends in our DFT code, with the learned potential PET-MAD choosing the steps (89 atoms): 1,137 s on 16 vCPUs (AMD EPYC).", "rev-vdW-DF2 relaxation of a slab in our DFT code (84 atoms): 71 s on 16 vCPUs (Intel Xeon).", "rev-vdW-DF2 single point on a slab in our DFT code, with a search for lower electronic states, 3 runs (84 to 89 atoms): 73 to 595 s each on 16 vCPUs (AMD EPYC, Intel Xeon).", "r²SCAN+rVV10 single point on a slab in our DFT code, with a search for lower electronic states, 2 runs (84 to 89 atoms): 220 to 564 s each on 16 vCPUs (AMD EPYC, Intel Xeon).", "optB88-vdW single point on a slab in our DFT code, with a search for lower electronic states, 2 runs (84 to 89 atoms): 70 to 79 s each on 16 vCPUs (AMD EPYC).", "RPBE single point on a slab in our DFT code, with a search for lower electronic states, 2 runs (84 to 89 atoms): 66 to 80 s each on 16 vCPUs (AMD EPYC).", "searches for saddles and their ends with a learned potential, and not DFT (89 atoms): 21 s on one shared H100.", "rev-vdW-DF2 force constants of an adsorbate by finite differences in our DFT code (89 atoms): 1,454 s on 16 vCPUs (Intel Xeon)."]}